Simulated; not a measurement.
{"formula": "RbBiH2F8", "space_group": "P-1", "property": "orbital make-up of the electronic states", "method": {"name": "r²SCAN+rVV10, with Löwdin's projections of the states", "program": "our DFT code", "known_error": "In our tests on 61 crystals, our DFT code and VASP agreed within 0.05 eV on a centre and 1 point on a share nine times in ten, but another choice of orbitals often changes a share by 10 to 60% of itself, and typically moves a centre by 0.1 eV, or by 0.3 for an early metal's d and 0.7 for a metal's p."}, "notes": ["Our DFT code projects the states on free atoms' orbitals, made orthogonal by Löwdin's method, and our own script averages over energy, so counts and shares are approximate.", "A shell's centre is the mean energy of the middle 80% of its filled states, over all its element's atoms, and its marks are the means around their 10% and 90% points. Its count includes its share of the bonds, so a formally empty shell has one too.", "What a shell has below the lowest energy that is counted, as in the 2s bands of N, O and F, is left out, so its count can be short.", "Energies are from the valence-band top, and states are counted down to −12 eV, or −17 for Rb 4p and Bi 6s. A shell may have gaps between its marks, so its centre is a mean and needn't be a level. Weight in a distant band can pull a mark far out, and the centre too.", "The shares of the highest filled and the lowest empty state are means over any states that are degenerate with them. Those within 0.3 eV can differ, since a flatter band nearby can outweigh that state.", "The rest of the states lies in shells that aren't named, such as most elements' outer s, or in no orbital, as between the atoms. Most metals' empty p shells aren't projected on, so their neighbours' counts and shares take in part of that weight.", "These states are calculated without spin–orbit coupling, which would split Bi 6p and Rb 4p.", "The remaining notes are on the crystal's structure and ground state.", "The gap of a halide in r²SCAN+rVV10 is typically 25 to 35% too narrow, by our tests."], "caution": "The crystal's structure or ground state is in some doubt; see the notes after the results.", "structure": {"cell": {"a": 4.879, "b": 4.835, "c": 8.007, "alpha": 87.31, "beta": 98.29, "gamma": 110.29}, "sites": [["Rb", "1a", 0, 0, 0], ["Bi", "1b", 0, 0, 0.5], ["H", "2i", 0.3407, 0.5732, 0.7904], ["F", "2i", 0.2137, 0.2523, 0.3214], ["F", "2i", 0.2526, 0.7532, 0.5108], ["F", "2i", 0.2697, 0.2473, 0.6972], ["F", "2i", 0.3469, 0.6808, 0.8878]], "relaxed_in": "r²SCAN+rVV10", "starting_structure": "a calculated one from the Alexandria database"}, "values": {"filled_shells": {"Rb 4p": {"electrons_per_atom": 6.0, "centre_eV": -6.18, "lower_mark_eV": -6.3, "upper_mark_eV": -5.7}, "Bi 6s": {"electrons_per_atom": 0.9, "centre_eV": -7.62, "lower_mark_eV": -7.7, "upper_mark_eV": -7.4}, "Bi 6p": {"electrons_per_atom": 0.8, "centre_eV": -3.09, "lower_mark_eV": -3.5, "upper_mark_eV": -2.0}, "H 1s": {"electrons_per_atom": 0.2, "centre_eV": -4.9, "lower_mark_eV": -5.4, "upper_mark_eV": -4.5}, "F 2p": {"electrons_per_atom": 5.6, "centre_eV": -1.33, "lower_mark_eV": -4.0, "upper_mark_eV": -0.4}}, "shares_within_0.3_eV_of_the_valence_band_top_percent": {"F 2p": 99, "the rest": 1}, "shares_within_0.3_eV_of_the_conduction_band_bottom_percent": {"F 2p": 53, "Bi 6s": 39, "H 1s": 1, "the rest": 7}, "shares_of_the_highest_filled_state_percent": {"F 2p": 99, "the rest": 1}, "shares_of_the_lowest_empty_state_percent": {"F 2p": 49, "Bi 6s": 37, "H 1s": 1, "the rest": 12}}, "ground_state": {"method": "r²SCAN+rVV10", "program": "our DFT code", "energy_above_hull_meV_per_atom": 43, "magnetic_order": "none"}, "notes_on_the_results": {"notes": ["The highest energy at which Rb 4p holds most of the states is −6.05 eV, and the next band begins 0.90 eV above that.", "The remaining notes are on the crystal's structure and ground state.", "The crystal's strongest bonds, judged by their lengths, formed layers before its relaxation, and now form a three-dimensional network."]}, "run_times": {"this_property": ["Our DFT code, r²SCAN+rVV10 single point with density of states (12 atoms, 144 k-points, 1,008-point k-mesh for the density of states): 31 s on 16 vCPUs (Intel Xeon)."]}}